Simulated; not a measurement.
{"material": "amorphous SiO₂/largely crystalline HfO₂ with an oxide layer of 75% Sr and 25% Sn", "family": "dipole layers between amorphous silica and largely crystalline hafnia", "design": {"dopant": "Sr", "codopant": "Sn", "share": 25}, "added_cations_1e14_per_cm2": {"Sn": 1.81, "Sr": 5.44}, "method": "Learned potentials made this structure. NEP89 quenched the two films, and PET-MAD relaxed them, and then, with every mass set to 25 u, melted the middle of the stack at 5000 K, held it at 3200 K for 4.5 ps, cooled it to 1400 K in 9 ps and then to 100 K, and relaxed it. r²SCAN at 500 eV (PAW, Γ point, dipole correction) then relaxed it for up to 12 steps, towards 0.12 eV/Å. Atoms tagged 0 stayed where the potentials put them, and those tagged 2 moved as one body. The undoped stacks' and crystalline oxides' values were calculated beforehand in the DFT code, with the same PAW files. A threshold shift is the vacuum step of a blank, which is the same stack with a layer of HfO₂, less this stack's.", "check_against_measurements": "This method missed its check: for six elements, differences between mean shifts were 0.32 V off, where 0.25 was allowed and predicting no change gives 0.44. That supports a large change's direction, and not its size. The other quantities are unchecked. No measured shift was compared for Sn. Measured with Sr alone, in other stacks: the most negative of five caps of unknown dose (Kirsch et al., Applied Physics Letters, 2008), whose shifts were 0.25 to 0.6 V in size (Sivasubramani et al., VLSI Symposium 2007).", "limits": "There is no silicon channel, gate metal or fixed charge, and the layer was put at the interface by hand. The potentials have no explicit long-range electrostatics. PET-MAD's energies favour large dipoles more than r²SCAN's do, so it probably exaggerates differences between layers. The slab's free faces can set its gap. The melt's height is fixed by an assumed volume for each oxide, which the added thickness mostly repeats.", "note": "This is one small glass. Its step scatters from glass to glass by 0.6 to 1.2 V, depending on the layer, so only the mean of many is a prediction. A state's shares are as the DFT code divides it among the atoms, and another division would give other shares.", "zero_of_the_shifts": "The blank only adds HfO₂ to HfO₂, which should shift nothing, yet its vacuum step lies 0.26 ± 0.05 V from that of the stack with no layer, for an unknown cause. So the zero of these shifts is unsure by about that much, and those from the blank were mostly more negative than the measured ones.", "threshold_shift_of_all_cells_V": {"mean": -0.89, "standard_error": 0.088, "cells": 121, "mean_from_the_stack_with_no_layer": -0.623}, "r2SCAN": {"vacuum_step_hafnia_less_silica_eV": -0.101, "slab_gap_eV": 3.763, "highest_filled_state_shares": {"O": 0.94, "Si": 0.0, "Hf": 0.04, "Sr": 0.02, "Sn": 0.0}, "lowest_empty_state_shares": {"O": 0.58, "Si": 0.01, "Hf": 0.1, "Sr": 0.06, "Sn": 0.25}, "threshold_shift_V": -1.238, "largest_force_left_eV_per_angstrom": 0.097, "dopants": {"Sn": {"effective_coordination_number": 5.22, "oxygen_bond_angstrom": 2.048, "share_of_its_oxygens_on_Si": 0.0, "share_of_its_oxygens_on_Hf": 0.89}, "Sr": {"effective_coordination_number": 4.81, "oxygen_bond_angstrom": 2.548, "share_of_its_oxygens_on_Si": 0.31, "share_of_its_oxygens_on_Hf": 0.69}}, "Si_O_Si_bridges": 44, "oxygens_on_one_Si": 8, "O_O_bonds": 0}, "structure_from_the_learned_potentials": {"cell_angstrom": [10.5, 10.5, 30.0], "elements": "O Si O O O O Si O O O Si O O O Si O O Si O Si O Si O O O Si O Si Si O Si Si O O O O Si O O O O O Si O O O O O Si Si Si Si O O O O O O O O Si O O Si Si Si O O Si O Si O Hf O O O Hf Hf Hf O O O Hf Hf O O O Hf Hf O O Hf O O O O Hf O O Hf Hf Hf O O O O O O Hf O Hf O O O O O Hf O Hf Hf O Hf O Hf O O O O O O Hf O Hf O O O O O Hf Hf O O O O O O Sr O O O Sr O Sr Sn O O Sr O Sr Sn Sr O", "tags": "101011110110010110111010100010111101110000100001001010100100000101101100222222211122122112121111122112221122211121212121212121212211221212111211111111111111111111", "positions_angstrom": [[4.841, 3.902, 12.472], [9.276, 6.598, 9.189], [1.27, 9.9, 10.444], [2.996, 5.014, 5.472], [8.296, 1.43, 11.532], [7.758, 7.963, 12.544], [8.676, 2.835, 12.222], [7.167, 10.243, 13.538], [1.563, 6.036, 7.203], [8.848, 6.377, 10.701], [0.24, 0.083, 11.531], [9.256, 2.443, 7.757], [2.486, 1.594, 9.197], [3.341, 0.286, 14.223], [8.118, 1.306, 7.646], [6.949, 9.9, 10.913], [4.032, 6.312, 12.377], [5.619, 5.34, 8.743], [3.099, 0.832, 11.635], [2.651, 0.28, 10.173], [9.838, 2.794, 13.359], [3.418, 9.474, 7.726], [2.157, 7.854, 13.252], [8.483, 7.932, 8.671], [2.017, 2.41, 13.673], [4.455, 5.193, 6.175], [5.246, 6.572, 5.813], [1.819, 4.564, 6.54], [2.396, 0.896, 13.139], [4.248, 5.209, 7.833], [0.845, 3.519, 13.424], [0.272, 3.197, 10.598], [4.852, 8.442, 13.579], [9.238, 3.691, 10.946], [0.328, 7.123, 9.136], [6.741, 5.703, 12.278], [7.828, 9.528, 12.268], [1.115, 3.995, 11.79], [0.644, 3.569, 9.044], [4.739, 2.2, 7.889], [10.146, 8.079, 6.762], [4.772, 8.794, 7.151], [8.16, 6.46, 12.207], [6.522, 4.073, 8.224], [7.016, 1.912, 6.612], [3.622, 9.763, 9.329], [6.17, 6.789, 8.271], [5.462, 1.786, 13.949], [5.922, 2.996, 7.133], [5.887, 7.631, 6.898], [7.034, 0.975, 10.599], [8.675, 8.676, 7.245], [9.427, 9.69, 11.765], [8.685, 10.321, 7.294], [0.271, 1.613, 10.895], [0.257, 4.085, 6.437], [2.465, 3.141, 7.061], [1.656, 5.79, 20.326], [2.119, 8.528, 7.579], [7.323, 1.287, 9.06], [10.026, 3.853, 7.89], [3.101, 0.407, 6.993], [5.366, 3.873, 5.873], [5.216, 5.361, 11.881], [0.922, 7.451, 7.642], [5.783, 2.614, 12.643], [7.31, 3.252, 12.973], [9.201, 5.213, 8.29], [3.631, 7.375, 13.61], [5.228, 5.293, 10.268], [3.167, 1.871, 7.741], [7.318, 8.254, 6.408], [9.827, 2.37, 22.998], [8.472, 9.374, 24.459], [3.222, 5.87, 24.468], [8.472, 5.869, 24.46], [9.84, 5.869, 22.991], [7.171, 4.117, 24.098], [9.84, 9.371, 22.99], [6.096, 8.768, 18.029], [3.576, 6.573, 15.061], [7.685, 2.191, 20.161], [1.925, 7.62, 24.098], [7.177, 7.62, 24.09], [4.684, 6.286, 17.897], [8.414, 0.634, 22.508], [6.022, 2.372, 24.526], [4.48, 10.084, 17.699], [5.484, 7.978, 19.833], [3.164, 4.112, 22.517], [8.777, 4.268, 18.762], [1.918, 0.622, 24.105], [6.064, 4.331, 19.638], [7.065, 9.081, 20.699], [4.658, 9.536, 20.873], [7.169, 6.678, 19.445], [5.232, 10.189, 14.419], [0.77, 2.37, 24.528], [5.693, 4.118, 22.714], [0.188, 5.375, 19.073], [9.664, 2.102, 18.865], [4.588, 5.87, 22.996], [0.444, 4.118, 22.715], [6.032, 5.875, 24.518], [4.022, 9.123, 16.069], [3.387, 3.573, 19.157], [3.176, 7.622, 22.514], [5.692, 0.624, 22.714], [4.576, 2.371, 23.005], [9.425, 5.813, 20.793], [8.718, 7.916, 20.28], [5.751, 3.604, 17.201], [6.033, 9.369, 24.52], [6.057, 0.665, 18.805], [5.703, 7.622, 22.702], [10.147, 7.325, 18.696], [7.171, 0.623, 24.097], [4.958, 1.999, 20.843], [4.587, 9.372, 22.998], [3.07, 7.434, 16.767], [3.214, 2.373, 24.486], [7.846, 4.205, 20.487], [8.415, 4.111, 22.509], [3.398, 5.471, 19.361], [0.781, 5.874, 24.522], [0.598, 3.436, 18.299], [3.221, 9.373, 24.47], [8.724, 9.57, 18.893], [0.444, 0.624, 22.715], [3.163, 0.634, 22.519], [6.555, 5.41, 17.819], [6.027, 0.268, 16.214], [1.919, 4.117, 24.104], [8.464, 2.372, 24.477], [10.121, 9.134, 20.967], [0.454, 7.621, 22.705], [3.514, 8.515, 18.675], [8.427, 7.622, 22.504], [6.56, 0.568, 20.78], [5.141, 2.568, 18.842], [3.661, 1.387, 17.938], [0.78, 9.367, 24.521], [7.762, 5.475, 16.33], [4.52, 6.384, 20.736], [1.272, 8.307, 16.663], [10.15, 2.455, 20.8], [2.338, 3.505, 16.528], [0.532, 0.516, 18.552], [9.349, 5.996, 13.152], [2.02, 5.789, 17.749], [0.947, 6.63, 11.825], [0.939, 4.568, 14.6], [7.304, 2.792, 15.561], [10.406, 9.257, 17.728], [5.81, 1.848, 11.199], [8.456, 1.462, 17.332], [1.879, 8.296, 20.619], [8.967, 9.089, 16.311], [2.09, 1.851, 20.367], [7.546, 10.119, 17.359], [9.684, 6.642, 15.417], [0.947, 0.179, 12.973]]}, "structure_after_r2SCAN": {"cell_angstrom": [10.5, 10.5, 30.0], "elements": "O Si O O O O Si O O O Si O O O Si O O Si O Si O Si O O O Si O Si Si O Si Si O O O O Si O O O O O Si O O O O O Si Si Si Si O O O O O O O O Si O O Si Si Si O O Si O Si O Hf O O O Hf Hf Hf O O O Hf Hf O O O Hf Hf O O Hf O O O O Hf O O Hf Hf Hf O O O O O O Hf O Hf O O O O O Hf O Hf Hf O Hf O Hf O O O O O O Hf O Hf O O O O O Hf Hf O O O O O O Sr O O O Sr O Sr Sn O O Sr O Sr Sn Sr O", "tags": "101011110110010110111010100010111101110000100001001010100100000101101100222222211122122112121111122112221122211121212121212121212211221212111211111111111111111111", "positions_angstrom": [[4.95, 3.949, 12.564], [9.276, 6.598, 9.189], [1.322, 9.894, 10.45], [2.996, 5.014, 5.472], [8.4, 1.485, 11.48], [7.821, 7.973, 12.529], [8.786, 2.869, 12.207], [7.357, 10.31, 13.502], [1.563, 6.036, 7.203], [8.834, 6.367, 10.676], [0.33, 0.078, 11.56], [9.256, 2.443, 7.757], [2.486, 1.594, 9.197], [3.472, 0.271, 14.304], [8.118, 1.306, 7.646], [7.038, 9.928, 10.906], [4.167, 6.408, 12.176], [5.619, 5.34, 8.743], [3.186, 0.782, 11.65], [2.688, 0.284, 10.186], [9.976, 2.83, 13.337], [3.418, 9.474, 7.726], [2.299, 7.841, 13.213], [8.483, 7.932, 8.671], [2.145, 2.358, 13.648], [4.455, 5.193, 6.175], [5.246, 6.572, 5.813], [1.819, 4.564, 6.54], [2.525, 0.819, 13.18], [4.248, 5.209, 7.833], [1.025, 3.506, 13.362], [0.358, 3.183, 10.594], [4.953, 8.627, 13.307], [9.35, 3.734, 10.95], [0.328, 7.123, 9.136], [6.856, 5.697, 12.31], [7.928, 9.526, 12.239], [1.269, 3.958, 11.732], [0.644, 3.569, 9.044], [4.739, 2.2, 7.889], [10.146, 8.079, 6.762], [4.772, 8.794, 7.151], [8.268, 6.478, 12.223], [6.522, 4.073, 8.224], [7.016, 1.912, 6.612], [3.622, 9.763, 9.329], [6.17, 6.789, 8.271], [5.578, 1.798, 14.021], [5.922, 2.996, 7.133], [5.887, 7.631, 6.898], [7.098, 1.01, 10.624], [8.675, 8.676, 7.245], [9.512, 9.699, 11.745], [8.685, 10.321, 7.294], [0.359, 1.61, 10.924], [0.257, 4.085, 6.437], [2.465, 3.141, 7.061], [2.471, 5.613, 20.06], [2.119, 8.528, 7.579], [7.323, 1.287, 9.06], [10.026, 3.853, 7.89], [3.101, 0.407, 6.993], [5.366, 3.873, 5.873], [5.341, 5.368, 11.883], [0.922, 7.451, 7.642], [5.891, 2.648, 12.726], [7.438, 3.252, 12.99], [9.201, 5.213, 8.29], [3.83, 7.461, 13.432], [5.336, 5.194, 10.276], [3.167, 1.871, 7.741], [7.318, 8.254, 6.408], [10.728, 2.127, 22.759], [9.374, 9.131, 24.22], [4.123, 5.627, 24.23], [9.373, 5.626, 24.221], [10.741, 5.626, 22.752], [8.072, 3.874, 23.858], [10.741, 9.128, 22.751], [6.913, 8.468, 17.899], [4.047, 6.574, 14.796], [8.559, 2.035, 19.996], [2.826, 7.376, 23.859], [8.078, 7.377, 23.851], [5.431, 5.991, 17.607], [9.315, 0.391, 22.269], [6.924, 2.129, 24.287], [5.272, 9.775, 17.695], [6.361, 7.691, 19.738], [4.065, 3.869, 22.278], [9.55, 4.063, 18.583], [2.819, 0.379, 23.866], [6.806, 4.06, 19.422], [7.921, 8.839, 20.54], [5.477, 9.284, 20.617], [7.982, 6.313, 19.383], [5.443, 10.184, 14.423], [1.671, 2.127, 24.289], [6.594, 3.875, 22.474], [0.978, 5.174, 18.82], [10.427, 1.946, 18.68], [5.489, 5.627, 22.757], [1.345, 3.874, 22.476], [6.933, 5.632, 24.279], [4.655, 9.0, 15.989], [4.142, 3.32, 18.926], [4.077, 7.379, 22.275], [6.593, 0.381, 22.475], [5.477, 2.128, 22.766], [10.289, 5.605, 20.575], [9.564, 7.679, 20.058], [6.495, 3.327, 17.016], [6.934, 9.126, 24.281], [6.911, 0.428, 18.633], [6.604, 7.379, 22.463], [10.813, 7.068, 18.38], [8.072, 0.38, 23.858], [5.872, 1.765, 20.65], [5.488, 9.129, 22.759], [3.742, 7.214, 16.628], [4.115, 2.13, 24.247], [8.601, 4.122, 20.289], [9.316, 3.868, 22.27], [4.2, 5.217, 19.136], [1.682, 5.631, 24.283], [1.326, 3.264, 17.993], [4.122, 9.13, 24.231], [9.48, 9.381, 18.702], [1.345, 0.381, 22.476], [4.064, 0.391, 22.28], [7.28, 5.132, 17.61], [6.643, 0.073, 16.111], [2.82, 3.874, 23.866], [9.365, 2.129, 24.238], [11.001, 8.867, 20.703], [1.356, 7.378, 22.466], [4.302, 8.147, 18.521], [9.328, 7.379, 22.265], [7.507, 0.377, 20.576], [5.904, 2.31, 18.673], [4.395, 1.01, 18.007], [1.681, 9.124, 24.282], [8.454, 5.215, 16.12], [5.349, 6.084, 20.527], [2.004, 8.146, 16.547], [11.081, 2.176, 20.557], [2.967, 3.273, 16.26], [1.288, 0.36, 18.287], [9.539, 6.058, 13.07], [2.772, 5.545, 17.508], [1.128, 6.612, 11.752], [1.225, 4.618, 14.452], [7.981, 2.482, 15.408], [11.124, 9.123, 17.524], [5.895, 1.879, 11.273], [9.199, 1.253, 17.146], [2.76, 8.054, 20.43], [9.687, 8.966, 16.096], [2.913, 1.482, 20.118], [8.261, 9.938, 17.173], [10.291, 6.55, 15.313], [1.051, 0.14, 12.999]]}, "run_times": ["melt and quench of 2 cells with the learned potential PET-MAD, 64 runs (162 atoms): 2,131 to 4,715 s each on 4 vCPUs (AMD EPYC, Intel Xeon).", "r²SCAN relaxation, 127 runs (162 atoms): 116 to 2,075 s each on 16 vCPUs (AMD EPYC, Intel Xeon).", "HSE06 single point, 3 runs (162 atoms): 518 to 958 s each on 16 vCPUs (AMD EPYC)."]}